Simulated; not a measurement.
{"formula": "Y6Ni2Ag", "space_group": "Immm", "property": "orbital make-up of the electronic states", "method": {"name": "r²SCAN, with Löwdin's projections of the states", "program": "our DFT code", "known_error": "In our tests on 61 crystals, our DFT code and VASP agreed within 0.05 eV on a centre and 1 point on a share nine times in ten, but another choice of orbitals often changes a share by 10 to 60% of itself, and typically moves a centre by 0.1 eV, or by 0.3 for an early metal's d and 0.7 for a metal's p."}, "notes": ["Our DFT code projects the states on free atoms' orbitals, made orthogonal by Löwdin's method, and our own script averages over energy, so counts and shares are approximate.", "A shell's centre is the mean energy of the middle 80% of its filled states, over all its element's atoms, and its marks are the means around their 10% and 90% points. Its count includes its share of the bonds, so a formally empty shell has one too.", "Energies are from the Fermi level, and states are counted down to −12 eV, or −17 for Y 4d. A shell may have gaps between its marks, so its centre is a mean and needn't be a level. Weight in a distant band can pull a mark far out, and the centre too.", "Densities of states are of both spins, and are converged to about 5%, except beside narrow peaks and in dips. Those at the Fermi level are averaged over about 0.1 eV, so beside a steep edge they take in its tail.", "The rest of the states lies in shells that aren't named, such as most elements' outer s, or in no orbital, as between the atoms. Most metals' empty p shells aren't projected on, so their neighbours' counts and shares take in part of that weight.", "The d shell of Y is wide enough to take in part of the neighbours' states, so its weight in the filled states and at the Fermi level can be too high."], "structure": {"cell": {"a": 9.413, "b": 9.637, "c": 9.884}, "sites": [["Y", "8l", 0, 0.3065, 0.2375], ["Y", "8m", 0.1906, 0, 0.1733], ["Y", "8n", 0.2825, 0.3204, 0], ["Ni", "4g", 0, 0.1514, 0], ["Ni", "4i", 0, 0, 0.3828], ["Ag", "2b", 0, 0.5, 0.5], ["Ag", "2d", 0.5, 0, 0.5]], "relaxed_in": "r²SCAN", "starting_structure": "a calculated one from the Alexandria database"}, "values": {"filled_shells": {"Y 4d": {"electrons_per_atom": 2.1, "centre_eV": -1.4, "lower_mark_eV": -3.4, "upper_mark_eV": -0.2}, "Ni 3d": {"electrons_per_atom": 8.9, "centre_eV": -2.04, "lower_mark_eV": -2.7, "upper_mark_eV": -1.2}, "Ag 4d": {"electrons_per_atom": 9.7, "centre_eV": -5.04, "lower_mark_eV": -5.4, "upper_mark_eV": -4.6}}, "states_at_the_fermi_level_per_eV_per_atom": 1.06, "mean_states_per_eV_per_atom_in_ranges_from_the_fermi_level": {"−1.5 to 0 eV": 0.86, "−0.3 to 0 eV": 1.1, "0 to 0.3 eV": 0.96, "0 to 1.5 eV": 1.15}, "shares_at_the_fermi_level_percent": {"Y 4d": 73, "Ni 3d": 7, "Ag 4d": 1, "the rest": 19}, "states_at_the_fermi_level_per_eV_per_atom_of_its_element": {"Y 4d": 1.16, "Ni 3d": 0.34, "Ag 4d": 0.081}}, "ground_state": {"method": "r²SCAN", "program": "our DFT code", "energy_above_hull_meV_per_atom": 13, "magnetic_order": "none"}, "notes_on_the_results": {"notes": ["Within 1.5 eV of the Fermi level the density of states, per eV and atom and averaged over about 0.1 eV, is highest (1.66) at +1.20 eV. Within 1.5 eV of the Fermi level it is lowest (0.50) at −1.15 eV."]}, "run_times": {"this_property": ["Our DFT code, r²SCAN single point with density of states (18 atoms, 6×6×6 k-mesh, 10×10×10 k-mesh for the density of states): 81 s on 16 vCPUs (AMD EPYC)."]}}